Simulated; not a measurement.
{"formula": "Hg2CrF8", "space_group": "C2/m", "property": "effective masses", "method": {"name": "r²SCAN+U+rVV10 without spin–orbit coupling or phonons, as the bare bands' conductivity masses, averaged over each edge's carriers at 300 K", "program": "The DFT code and BoltzTraP2 26.3.1"}, "notes": ["A carrier's mass is the harmonic mean over directions.", "The distance to the next band is the least at one k-point, among the states within 0.1 eV of the edge.", "A density-of-states mass is that of one band with both spins which would hold as many carriers.", "Spin–orbit coupling on its heavy atoms can change the masses markedly.", "The moments are held in their order, which a real crystal may have lost at 300 K. Another order, even of nearly the same energy, can halve or double a heavy mass.", "Values are capped at 50 mₑ. A heavier mass is only rough, and the interpolation's noise can make it far too light.", "These masses can depend strongly on the U, and with the same U two codes differed by a quarter in one of our tests. Real carriers in such a crystal may hop as small polarons, which are left out.", "Coordinates of k are in the reciprocal axes of the conventional cell.", "The remaining notes are on the crystal's structure and ground state.", "In our tests on five chlorides and bromides, the gap in r²SCAN with a U was up to 1.5 eV too narrow. We have tested no fluoride, whose gap may be several eV too narrow.", "r²SCAN+U+rVV10 can choose the wrong magnetic order, or give one to a crystal that really has none."], "caution": "Some of these results are doubtful; see the notes after them.", "structure": {"cell": {"a": 9.321, "b": 7.266, "c": 4.536, "beta": 96.82}, "sites": [["Hg", "4i", 0.3492, 0, 0.2076], ["Cr", "2a", 0, 0, 0], ["F", "4i", 0.1316, 0, 0.344], ["F", "4i", 0.4084, 0, 0.7305], ["F", "8j", 0.113, 0.174, 0.8608]], "relaxed_in": "r²SCAN+U+rVV10 (U = 1 eV on Cr)", "starting_structure": "a calculated one from the Alexandria database"}, "values": {"electron_mass_mₑ": 17, "electron_masses_by_direction_mₑ": {"along b": 12, "at 17° from [10−1]": 16, "at 21° from [101]": 39}, "electron_density_of_states_mass_mₑ": 7.7, "effective_density_of_conduction_states_at_300_K_per_cm3": 5.4e+20, "conduction_bottom_at": "zone-boundary point k = (1, 0, 0)", "distance_to_the_next_conduction_band_of_its_spin_eV": 1.39, "distance_to_the_conduction_bottom_of_the_other_spin_eV": 1.17, "hole_mass_mₑ": 2.8, "hole_masses_by_direction_mₑ": {"at 23° from the normal to the ab plane": 1.7, "at 2° from [10−1]": 2.1, "along b": "over 50"}, "hole_density_of_states_mass_mₑ": 5.9, "effective_density_of_valence_states_at_300_K_per_cm3": 3.6e+20, "valence_top_at": "near k = (0.19, 0.28, −0.35)", "distance_to_the_next_valence_band_of_its_spin_eV": 0.08, "distance_to_the_valence_top_of_the_other_spin_eV": 0.27}, "ground_state": {"method": "r²SCAN+U+rVV10", "program": "dft", "energy_above_hull_meV_per_atom": 33, "magnetic_order": "ferromagnetic", "kind_of_order_is_decided_in_this_method": false}, "notes_on_the_results": {"notes": ["Holes, whose edge lies at a point near k = (0.19, 0.28, −0.35): 1.73 mₑ at 23° from the normal to the ab plane, 2.11 at 2° from [10−1] and 71 along b, with a harmonic mean of 2.82. Their density-of-states mass, that of one band with both spins which would hold as many carriers as all their valleys do, is 5.88 mₑ. At the edge's own wavevector, the next band of its spin lies 0.27 eV lower. Among the states within 0.1 eV of the edge, that vertical distance falls to about 0.08 eV. The other spin's edge lies about 0.27 eV lower.", "HSE06 puts the valence top near k = (0.23, 0, −0.34), so the holes' masses may differ from these.", "The gap of these bands, 1.09 eV, is well under HSE06's, 2.68, but HSE06 can overstate the gaps of such compounds, so either may be the nearer.", "The remaining notes are on the crystal's structure and ground state.", "The magnetic order is undecided, since the lowest states are too close to rank with confidence.", "The gap depends on the order: in r²SCAN+U+rVV10 and on the same k-points, another state, with opposed spins and no net moment, has a gap that is 0.10 eV wider."], "on_the_method": {"known_error": "We have no test on magnets or on bands as narrow as its electrons', whose masses depend strongly on the functional and the U, and whose real carriers often hop as small polarons."}}, "run_times": {"this_property": ["r²SCAN+U+rVV10 single point with band energies, 6 runs (11 atoms, 256 k-points, spin-polarised): from 23 s (bands at 1 k-point) to 36 s (bands at 320 k-points) on 16 vCPUs (Intel Xeon), summing to 3.0 min.", "BoltzTraP2, band interpolation and Boltzmann transport (11 atoms, 6 bands, 628 irreducible k-points): 12 s on 4 vCPUs (Intel Xeon).", "Together these used 49 vCPU-minutes."]}}